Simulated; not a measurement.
{"formula": "AgCd2GaS4", "space_group": "Pmn2_1", "property": "point defect", "of": {"defect": "Si on Ga's site"}, "method": {"name": "HSE06 supercell at one k-point, with the atoms held where r²SCAN left them after a search in PBEsol, and corrected for its size", "program": "VASP 6.6.1, with our DFT code for the band gap and the permittivities, and pydefect 0.10.1 for the correction", "known_error": "Twenty donors' levels were 0.13 eV from measured ones on average, but the eight deeper than 0.1 eV were 0.3 off and the worst 1.2."}, "notes": ["Charges from +1 to −1 were calculated, in a supercell of 48 atoms whose images lie 9.6 Å apart. There, at one mean-value k-point, away from Γ, VASP relaxed seven defect structures with PBEsol, and then, with r²SCAN, the best at each charge that the defect held. A relaxation stops, often at its first step in the second functional, once it is predicted to gain under 4 meV more in the first or 8 meV in the second, and that gain is counted. One that runs out of steps may have up to 50 meV left. The size correction (after Kumagai and Oba) uses a static permittivity of 8.8 to 9.2 by axis.", "A DX centre isn't ruled out, since the search has missed that deep state of charge −1 in other such donors. Only the nearest neighbours are listed, so longer bonds may be left out.", "A shallow level's depth isn't the hybrid's own, since the model takes its mass and permittivity from the study in r²SCAN.", "The remaining notes are on the crystal's structure and ground state.", "r²SCAN puts Cu's and Ag's filled d levels too high, so such a compound's gap is typically 0.6 to 1.1 eV too narrow, and can close."], "caution": "Some of these results are doubtful; see the notes after them.", "structure": {"cell": {"a": 8.178, "b": 6.926, "c": 6.631}, "sites": [["Ag", "2a", 0, 0.1596, 0], ["Cd", "4b", 0.2472, 0.3239, 0.496], ["Ga", "2a", 0, 0.8228, 0.4998], ["S", "2a", 0, 0.1338, 0.6146], ["S", "2a", 0, 0.8201, 0.1557], ["S", "4b", 0.2324, 0.6749, 0.6125]], "relaxed_in": "r²SCAN", "starting_structure": "a measured one from the Crystallography Open Database"}, "values": {"host_band_gap_eV": 2.22, "stable_charges": [1, 0], "further_charges_may_be_stable": true, "transition_levels": [{"charges": "+1/0", "above_valence_band_eV": 2.19, "below_conduction_band_eV": 0.03, "kind": "shallow donor"}]}, "ground_state": {"method": "r²SCAN", "program": "our DFT code", "energy_above_hull_meV_per_atom": 0, "magnetic_order": "none"}, "notes_on_the_results": {"notes": ["VASP then ran HSE06 on two of the defect's structures and on the perfect cell, with the atoms held. Those are the states that were stable in r²SCAN or might become so, and the hybrid hasn't tested any other charge. The valence-band top is the perfect cell's highest level, moved by r²SCAN's step from its k-point to the true top, and the gap of 2.2 eV is HSE06's by our DFT code.", "As the Fermi level rises through the gap, the defect's charge goes from +1 to 0. (+1/0) is shallow: no deeper state of its electron was found, and a hydrogen-like model with a calculated band mass of 0.18 free-electron masses binds it by roughly 0.03 eV. No negative state was found to be stable in the gap.", "Counting from the valence-band top, the study from r²SCAN's energies, in the same gap, has (+1/0) shallow, about 0.03 eV from the conduction-band bottom by a hydrogen-like model.", "At a charge of +1, it has 4 S at 2.14 Å, where Ga had 4 S at 2.28 Å.", "In HSE06 some of the charge is in a band at a charge of 0, so that state is left out.", "These further numbers aren't settled. A state at a charge of 0 isn't counted, since some of the charge is in a band. If it is counted, then by HSE06's own states, at +1 and 0, (+1/0) lies 0.83 eV inside the conduction band. The energy of so spread an electron depends on the cell. At its one k-point, the perfect crystal's lowest empty level lies 1.20 eV above the conduction-band bottom, and the electron gains up to 0.12 eV by exchange with itself."]}, "run_times": {"this_property": ["Our DFT code, r²SCAN single point (16 atoms, 36 k-points): 11 s on 4 vCPUs (AMD EPYC).", "Our DFT code, HSE06 single point (16 atoms, 36 k-points): 1.9 min on 16 vCPUs (AMD EPYC).", "Our DFT code, r²SCAN single point with band energies (16 atoms, 54 k-points, bands at 4 k-points): 26 s on 4 vCPUs (AMD EPYC).", "Our DFT code, r²SCAN DFPT Γ-point phonons, permittivity and Born charges with their ground state (16 atoms, 48 k-points, 180-point k-mesh for the density and further k-points of its own for the field's response): 3.2 min on 16 vCPUs (AMD EPYC).", "pydefect, finite-size charge corrections, 8 runs: 2 to 3 s each on 4 vCPUs (AMD EPYC), summing to 22 s.", "Its runs, timed or not, include those on the perfect crystal, and the semilocal search for the defect's structures."]}}